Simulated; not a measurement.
{"formula": "KAcTeSe", "space_group": "R3m", "property": "spin–orbit splittings at the band edges", "method": {"name": "r²SCAN with spin–orbit coupling", "program": "our DFT code", "known_error": "In our tests on 11 semiconductors with no atom heavier than tellurium, r²SCAN's split-off energies were typically 5% under the measured ones (in Carrier and Wei, arXiv:cond-mat/0403409), while its gaps are usually too narrow, and its spin splittings have had only one test against measurement (Sakano et al., arXiv:1205.3005)."}, "notes": ["The bands, and so the gap, were made self-consistent with spin–orbit coupling, with no atom moved.", "Coordinates of k are in the reciprocal axes of the conventional cell.", "The remaining notes are on the crystal's structure and ground state.", "The gap in r²SCAN+rVV10 is typically 20 to 30% too narrow, by our tests.", "With spin–orbit coupling a gap in r²SCAN+rVV10 is usually too narrow, so it needn't be nearer the real one than the gap without."], "caution": "Some of these results are doubtful; see the notes after them.", "values": {"r²SCAN_gap_without_the_coupling_eV": 2.35, "r²SCAN_gap_with_the_coupling_eV": 2.11, "valence_top_at": "Γ", "conduction_bottom_at": "near k = (0, 0.49, 1.02)", "valence_spin_splitting_meV": 0, "valence_spin_splitting_coefficient_α_eV_Å": "under 0.05", "conduction_spin_splitting_meV": 1, "conduction_spin_splitting_coefficient_α_eV_Å": 0.05}, "structure": {"cell": {"a": 4.679, "c": 23.554}, "sites": [["K", "3a", 0, 0, 0], ["Ac", "3a", 0, 0, 0.4904], ["Te", "3a", 0, 0, 0.2393], ["Se", "3a", 0, 0, 0.7561]], "relaxed_in": "r²SCAN+rVV10", "starting_structure": "a calculated one from the Alexandria database"}, "ground_state": {"method": "r²SCAN+rVV10", "program": "our DFT code", "energy_above_hull_meV_per_atom": 10, "magnetic_order": "none"}, "repeats": [{"of": "a study of the band edges with spin–orbit coupling", "report": ["VASP calculated the crystal again in r²SCAN with spin–orbit coupling, self-consistently and with no atom moved. VASP's levels were taken at the k-points of our DFT code's edges. The bands without the coupling are our DFT code's, and so is the finding of which levels have opposed spins.", "Band gap with the coupling: 2.10 eV, indirect, from Γ to a point near k = (0, 0.49, 1.02). Here k is in the reciprocal axes of the conventional cell.", "Without the coupling, the valence edge at Γ has three levels within 327 meV. With it, the second pair of levels there lies 239 meV lower than the first, and the third 849 meV lower. The closest fit to one threefold level has a split-off energy of 674 meV. That doesn't count as a value, since levels so far apart may be unrelated, and fit by chance.", "Without the coupling, the conduction edge isn't a threefold level that lies clear of the other bands, so it gets no split-off energy.", "Spins at the valence edge: the band's two branches lie within 1 meV of each other. Near Γ they have no splitting that is linear in k, or one with a coefficient under 0.05 eV Å. The fit gives about 0.009, which is too small for this tool to resolve.", "Spins at the conduction edge: the band's two branches lie within 1 meV of each other. Near the zone-boundary point k = (0, 0.5, 1) they part by 2αk, with a linear coefficient α of 0.05 eV Å roughly along [1 0 0], under 0.05 roughly along [1 3 0], and next to nothing at right angles to both."]}], "notes_on_the_results": {"notes": ["Without the coupling, the valence edge at Γ has three levels within 327 meV. With it, the second pair of levels there lies 242 meV lower than the first, and the third 869 meV lower. The closest fit to one threefold level has a split-off energy of 693 meV. That doesn't count as a value, since levels so far apart may be unrelated, and fit by chance.", "Without the coupling, the conduction edge isn't a threefold level that lies clear of the other bands, so it gets no split-off energy.", "Spins at the valence edge: the band's two branches lie within 1 meV of each other. Near Γ they have no splitting that is linear in k, or one with a coefficient under 0.05 eV Å.", "Spins at the conduction edge: the band's two branches lie within 1 meV of each other. Near the zone-boundary point k = (0, 0.5, 1) they part by 2αk, with a linear coefficient α of 0.05 eV Å along [1 0 0], under 0.05 roughly along [1 2 0], and next to nothing at right angles to both. The spins mix Rashba's pattern with Dresselhaus's. Their component along any one axis makes up at most 69% of their squared length, with each direction of k weighted by its splitting squared. The points that are equivalent to it, or nearly, have other axes, and over them all the share is 60%. Rashba's pattern makes up 45% of the spins' squared length, with the same weights."]}, "run_times": {"this_property": ["Our DFT code, r²SCAN single point, 2 runs (4 atoms): 12 s (64 k-points) and 14 s (256 k-points) on 4 vCPUs (Intel Xeon).", "Our DFT code, r²SCAN single point with band energies, 2 runs (4 atoms, 64 k-points): 12 s (bands at 13 k-points) and 19 s (bands at 48 k-points) on 4 vCPUs (Intel Xeon).", "Our DFT code, r²SCAN+SOC single point with band energies (4 atoms, 64 k-points, with a search for the band edges over many further k-points): 23 s on 16 vCPUs (AMD EPYC).", "Together these used 9.9 vCPU-minutes."]}}